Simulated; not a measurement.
{"formula": "Tl2U2O7", "space_group": "C2/m", "property": "effective masses", "method": {"name": "r²SCAN without spin–orbit coupling or phonons, as the bare bands' conductivity masses, averaged over each edge's carriers at 300 K", "program": "The DFT code and BoltzTraP2 26.3.1"}, "notes": ["A carrier's mass is the harmonic mean over directions.", "The distance to the next band is the least at one k-point, among the states within 0.1 eV of the edge.", "Values are capped at 50 mₑ. A heavier mass is only rough, and the interpolation's noise can make it far too light.", "In reality an actinide's 5f bands are much changed by spin–orbit coupling and by correlation, which are left out, so the figures for any edge that is made of them are only a rough guide.", "Coordinates of k are in the reciprocal axes of the conventional cell.", "The remaining notes are on the crystal's structure and ground state.", "Where empty 5f levels set the gap, that in r²SCAN can be far narrower than a hybrid functional's, and we haven't tested it against measurement.", "With spin–orbit coupling a gap in r²SCAN is usually too narrow, so it needn't be nearer the real one than the gap without."], "caution": "Some of these results are doubtful; see the notes after them.", "structure": {"cell": {"a": 14.393, "b": 4.325, "c": 6.926, "beta": 111.75}, "sites": [["Tl", "4i", 0.3861, 0, 0.545], ["U", "4i", 0.1478, 0, 0.9969], ["O", "2a", 0, 0, 0], ["O", "4i", 0.0984, 0, 0.7092], ["O", "4i", 0.1995, 0, 0.2892], ["O", "4i", 0.3086, 0, 0.0047]], "relaxed_in": "r²SCAN", "starting_structure": "a calculated one, made by putting other elements into a structure from the Materials Project or the Crystallography Open Database and relaxing it with the learned potential PET-OMat"}, "values": {"electron_mass_mₑ": 3.9, "electron_masses_by_direction_mₑ": {"along a": 2.4, "along b": 2.9, "normal to the ab plane": "over 50"}, "electron_density_of_states_mass_mₑ": 6.8, "effective_density_of_conduction_states_at_300_K_per_cm3": 4.4e+20, "conduction_bottom_at": "zone-boundary point k = (0, 0, 0.5)", "distance_to_the_next_conduction_band_eV": 0.0, "hole_mass_mₑ": 1.9, "hole_masses_by_direction_mₑ": {"at 25° from [101]": 1.5, "along b": 2.0, "at 16° from [10−1]": 2.3}, "hole_density_of_states_mass_mₑ": 1.8, "effective_density_of_valence_states_at_300_K_per_cm3": 6e+19, "valence_top_at": "Γ", "distance_to_the_next_valence_band_eV": 0.55}, "ground_state": {"method": "r²SCAN", "program": "dft", "energy_above_hull_meV_per_atom": 33, "magnetic_order": "none"}, "notes_on_the_results": {"notes": ["The conduction band comes within 0.02 eV of its bottom at Γ too.", "Electrons, whose edge lies at the zone-boundary point k = (0, 0, 0.5): 2.41 mₑ along a, 2.92 along b and over 630 normal to the ab plane, with a harmonic mean of 3.95. Their band comes within 0.02 eV of that edge at Γ, where the gap counts as direct. Their density-of-states mass, with all bands and valleys, is 6.78 mₑ. At the edge's own wavevector, the next band lies 0.07 eV higher. Among the states within 0.1 eV of the edge, that vertical distance falls to zero.", "The remaining notes are on the crystal's structure and ground state.", "The crystal lies 33 meV per atom above another structure of this formula, one built by analogy with a form of Ba₂U₂O₇, in space group Imma."], "on_the_method": {"known_error": "We have no test on bands as narrow as its electrons', whose masses depend strongly on the functional, and whose real carriers often hop as small polarons."}}, "run_times": {"this_property": ["r²SCAN single point with band energies, 2 runs (11 atoms, 48 k-points): 5 s (bands at 1 k-point) and 9 s (bands at 80 k-points) on 4 vCPUs (AMD EPYC).", "r²SCAN single point with band energies, 4 runs (11 atoms, 48 k-points): from 9 s to 23 s (both of those: bands at 320 k-points) on 16 vCPUs (Intel Xeon), summing to 54 s.", "BoltzTraP2, band interpolation and Boltzmann transport (11 atoms, 7 bands, 604 irreducible k-points): 7 s on 4 vCPUs (AMD EPYC).", "Together these used 16 vCPU-minutes."]}}